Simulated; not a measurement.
{"formula": "Ba2In2Ge", "space_group": "C2/m", "property": "plasma frequency and Fermi velocity", "method": {"name": "r²SCAN", "program": "The DFT code and BoltzTraP2 26.3.1", "known_error": "In our tests on 28 metals, its plasma frequencies missed the measured ones by 13% in the median and were mostly too high, most of all in the magnets Fe and FeSn, at 1.7 and 2.6 times the measured."}, "notes": ["BoltzTraP2 interpolated the bands from 184 irreducible k-points. The sums over the Fermi surface are at 300 K, without spin–orbit coupling. The plasma frequency is Drude's, unscreened. All electrons are taken to have one mean free path λ, which isn't calculated. Correlations that make electrons heavier are left out."], "values": {"plasma_frequency_eV": 2.33, "rms_fermi_velocity_1e5_m_per_s": 4.2, "resistivity_times_mean_free_path_1e-16_ohm_m2": 40.3, "lowest_plasma_frequency_eV": 1.42, "highest_plasma_frequency_eV": 3.34, "resistivity_times_mean_free_path_along_best_axis_1e-16_ohm_m2": 20.9, "resistivity_times_mean_free_path_along_worst_axis_1e-16_ohm_m2": 95.4}, "structure": {"cell": {"a": 13.284, "b": 4.55, "c": 12.696, "beta": 112.81}, "sites": [["Ba", "4i", 0.0989, 0, 0.3959], ["Ba", "4i", 0.2884, 0, 0.8641], ["In", "4i", 0.0161, 0, 0.8976], ["In", "4i", 0.3752, 0, 0.375], ["Ge", "4i", 0.4212, 0, 0.1789]], "relaxed_in": "r²SCAN", "starting_structure": "a calculated one from the Alexandria database"}, "ground_state": {"method": "r²SCAN", "program": "dft", "energy_above_hull_meV_per_atom": 80, "magnetic_order": "none"}, "notes_on_the_results": {"notes": ["The plasma frequency is 3.34 eV along b, 1.77 at 11° from a and 1.42 at 11° from the normal to the ab plane, with a root mean square of 2.33. On their own k-mesh, these sums have 0.42 states per eV and atom at the Fermi level.", "The resistivity times λ is 20.9 × 10⁻¹⁶ Ω m² along b, 62.1 at 4° from the normal to the bc plane and 95.4 at 4° from c, with a harmonic mean of 40.3."]}, "run_times": {"this_property": ["r²SCAN single point with band energies, 3 runs (10 atoms, 135 k-points): from 12 s (bands at 69 k-points) to 38 s (bands at 320 k-points) on 16 vCPUs, summing to 65 s.", "BoltzTraP2, band interpolation and Boltzmann transport, 2 runs (10 atoms, 5 bands): 5 s (69 irreducible k-points) and 5 s (184 irreducible k-points) on 4 vCPUs (Intel Xeon).", "Together these used 18 vCPU-minutes."]}}